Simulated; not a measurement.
{"material": "amorphous Hf₅₉Si₂₃Y₁₈ oxide", "nominal_atomic_percent": {"Hf": 20.27, "O": 65.64, "Si": 7.9, "Y": 6.19}, "how_its_cells_were_made": "The learned potential PET-MAD-S 1.6 cooled 6 melts of about 98 atoms (starting temperature 4400 to 4500 K) at 97 to 290 K/ps, with its pressure corrected to DFT's, to 45% of their starting temperature, and then to 300 K in a few ps. VASP, in r²SCAN+rVV10 without spin, then relaxed each glass's atoms and volume at 0 K. Springs kept the hot anions from pairing. So fast a quench leaves more disorder than a real glass has, and the composition may really crystallise or unmix.", "cell": "Number 5 of 6. One cell's values scatter about the glass's.", "atoms_in_the_cell": {"Hf": 20, "O": 63, "Si": 7, "Y": 6}, "structure": {"method": "A learned potential's quench, last relaxed in r²SCAN+rVV10 by our DFT code.", "cubic_cell_side_angstrom": 10.652, "positions_angstrom": {"Hf": [[5.77, 1.84, 0.45], [0.02, 4.43, 8.52], [8.18, 7.23, 7.92], [3.21, 3.88, 2.11], [2.59, 0.6, 1.92], [2.3, 8.94, 4.18], [9.84, 10.29, 3.41], [4.06, 0.99, 4.59], [10.25, 1.31, 0.23], [5.1, 8.58, 8.14], [2.45, 1.69, 9.79], [10.48, 1.32, 7.02], [6.2, 9.53, 2.93], [2.65, 6.7, 7.82], [5.65, 1.62, 7.72], [8.51, 6.12, 4.78], [7.22, 9.66, 10.32], [8.6, 7.09, 1.05], [7.85, 3.44, 6.21], [2.84, 3.32, 7.23]], "O": [[1.95, 2.54, 1.22], [6.98, 3.26, 9.69], [9.68, 3.28, 10.3], [9.34, 8.89, 7.07], [10.19, 1.29, 2.32], [7.2, 8.55, 1.42], [3.91, 0.95, 0.37], [1.52, 7.73, 6.36], [3.0, 10.08, 5.75], [9.8, 8.72, 1.9], [7.55, 2.82, 1.41], [5.83, 6.19, 0.52], [1.42, 5.02, 6.95], [6.26, 6.6, 8.27], [9.58, 3.18, 7.32], [4.89, 3.69, 0.85], [1.31, 6.1, 9.33], [3.87, 6.74, 9.59], [8.12, 5.16, 0.54], [4.27, 2.72, 8.88], [8.05, 9.66, 3.86], [5.24, 8.73, 10.22], [1.7, 7.98, 0.55], [5.88, 0.18, 4.51], [8.05, 6.34, 2.87], [1.38, 0.31, 0.27], [4.57, 5.3, 3.07], [2.05, 4.1, 3.78], [7.07, 9.11, 8.22], [5.7, 7.67, 3.66], [4.29, 7.43, 6.75], [6.33, 0.22, 1.43], [0.32, 9.37, 4.81], [4.14, 2.09, 2.89], [10.04, 7.14, 5.49], [5.27, 10.37, 7.09], [1.87, 3.48, 9.01], [2.01, 1.03, 3.85], [1.3, 9.64, 2.47], [9.48, 5.89, 8.68], [2.38, 5.34, 1.0], [3.25, 7.15, 4.28], [2.97, 8.92, 8.28], [1.26, 2.36, 6.23], [4.23, 2.26, 6.13], [3.89, 5.05, 7.44], [8.39, 7.95, 9.91], [9.9, 4.54, 4.59], [8.8, 0.18, 10.49], [6.19, 0.72, 9.47], [8.06, 5.38, 6.68], [7.02, 4.45, 4.56], [9.72, 1.06, 5.08], [6.19, 3.7, 7.2], [7.27, 7.55, 5.88], [3.85, 9.92, 3.14], [0.81, 10.04, 7.13], [10.6, 6.48, 1.05], [4.02, 7.59, 1.69], [0.35, 1.46, 8.96], [2.81, 0.87, 7.98], [7.5, 1.44, 6.8], [1.08, 7.36, 3.21]], "Si": [[0.05, 8.55, 6.23], [4.72, 7.32, 0.24], [8.15, 3.63, 0.1], [4.38, 6.92, 3.14], [0.69, 8.15, 1.84], [2.44, 10.1, 7.3], [1.41, 6.38, 0.26]], "Y": [[1.13, 5.82, 4.8], [5.71, 5.84, 6.2], [5.32, 4.77, 9.37], [0.44, 2.62, 4.01], [6.6, 4.73, 2.3], [7.35, 9.93, 6.06]]}}, "density": {"method": "The volume that VASP's r²SCAN+rVV10 gave after the learned potential's quench.", "known_error": "It was 4% from the measured density (root mean square) in 45 oxide glasses and dense films.", "g_per_cm3": 7.29}, "thermal_conductivity": {"method": "Calculated by the harmonic theory of Allen and Feldman, in r²SCAN+rVV10 without spin, by our plane-wave PAW DFT code. That relaxed the cell's atoms again at its volume, to 0.003 eV/Å, and found its force constants by perturbation theory, at 500 eV and Γ. They were interpolated to 4×4×4 wavevectors, with the long-ranged forces of the Born charges. A mode's diffusivity sums its couplings to the others by the heat flux, and we gave that sum's delta function a Gaussian's standard deviation of 1.2 meV, which is four spacings of the lower half of the modes. The modes have Bose–Einstein statistics, and the structure is frozen at every temperature. Anharmonicity, the long free paths of sound waves, any electrons' heat and a film's interfaces are left out.", "known_error": "It usually reads low, and it failed its check on films. For about 55 bulk oxide glasses at room temperature, it gave a median 0.8 of the measured value, and 0.65 to 1.1 for eight in ten. About a quarter of those were measured as diffusivities, which we multiplied by our own heat capacities. For 19 oxide and nitride films the median was 0.8 too, but that range was 0.5 to 1.6, and it predicted the changes between one laboratory's films no better than assuming none. In–Zn and In–Ga–Zn oxides read 0.45 to 0.75, and no oxide of Hf or Zr could be checked. Other temperatures are nearly unchecked, and the cold values can be much lower still, as Si₃N₄'s was at 100 K.", "at_300_k_w_per_m_k": 0.757, "along_x_y_and_z_at_300_k_w_per_m_k": [0.774, 0.762, 0.733], "by_temperature_w_per_m_k": {"100 K": 0.366, "150 K": 0.51, "200 K": 0.619, "250 K": 0.699, "300 K": 0.757, "400 K": 0.83, "500 K": 0.872, "600 K": 0.897}}, "dielectric_response": {"method": "Perturbation theory in r²SCAN+rVV10 by our DFT code, on a shifted 2×2×2 mesh, with the ions' part from the harmonic modes at Γ. One soft mode can dominate that part in a cell.", "known_error": "These weren't themselves checked against measurements. In 356 oxide cells both constants were a median 2% above those of a method in VASP, whose static constant erred by about 25% against measured oxides. That one was 1.6 to 1.8 times too high for five of nine films with much La or Zr, and only 0.4 to 0.6 of the four highest measured constants, those of Nb₂O₅, SrTa₂O₆, LaLuO₃ and a bismuth borate.", "electronic_dielectric_constant": 3.87, "static_dielectric_constant": 16.5, "mean_born_charges_e": {"Hf": 4.88, "O": -2.3, "Si": 3.51, "Y": 3.79}}, "notes_on_the_results": {"remarks": ["1 of the 6 melts showed Bragg peaks at first, and ended amorphous only when cooled again, faster."]}, "run_times": ["r²SCAN+rVV10 relaxation, perturbation theory with a field and Allen–Feldman sums in our DFT code (96 atoms): 635 s on 16 vCPUs (AMD EPYC)."]}